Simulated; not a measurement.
{"formula": "Si2Se", "space_group": "Cmcm", "property": "phonon spectrum", "method": {"name": "harmonic phonons by finite displacements in r²SCAN+rVV10", "program": "The DFT code for the forces and phonopy 4.13 for the interpolation, with our own scripts for the force constants and sums", "known_error": "In our tests on crystals that r²SCAN makes metals without moments, the entropy at 298 K was typically 2% from the measured one and at worst 13% too low (13 crystals), the highest optical frequency at Γ, without any longitudinal shift, typically 4% and at worst 14% (14), and the zone's boundary wasn't tested."}, "notes": ["The force constants are from frozen waves at 13 distinct wavevectors, on a superlattice that is at least 10 Å across. The softest waves were calculated again with more k-points.", "The electrons are smeared by 0.15 eV, which weakens any anomaly that comes from the Fermi surface.", "The sums over the modes are given whether or not the crystal survives to each temperature, and leave out anharmonicity, thermal expansion and the electrons' part.", "The k-points can move a metal's low modes far: in our tests a denser mesh raised one by half in one metal, and made a large imaginary one real in another.", "An instability that the Fermi surface causes between the calculated wavevectors could be missed, as could a weak one to a uniform strain.", "The Debye temperature is that of a Debye spectrum with the same mean frequency, and can lie far from the usual one, which rests on the sound waves.", "The dispersion's lines are in the reciprocal axes of the conventional cell, and run from Γ up to the wave that doubles the primitive cell. A point with * is interpolated, which is least sure for the lowest branches, and can make a real mode imaginary.", "Wavevectors q are in the reciprocal axes of the conventional cell. After ≡ comes the shortest equivalent one."], "caution": "Some of these results are doubtful; see the notes after them.", "structure": {"cell": {"a": 3.909, "b": 19.45, "c": 3.606}, "sites": [["Si", "4c", 0, 0.0371, 0.25], ["Si", "4c", 0, 0.6048, 0.25], ["Se", "4c", 0, 0.3201, 0.25]], "relaxed_in": "r²SCAN+rVV10", "starting_structure": "a calculated one from the Alexandria database"}, "values": {"has_imaginary_modes": false, "highest_frequency_cm-1": 530, "optical_frequencies_at_gamma_cm-1": [61, 80, 87, 92, 126, 154, 264, 345, 349, 426, 468, 489, 504, 521, 530], "frequencies_at_zone_boundary_cm-1": {"q = (1, 0, 0) ≡ (0, 1, 0)": [24, 35, 40, 50, 85, 86, 88, 118, 154, 264, 346, 348, 427, 468, 491, 504, 519, 527], "q = (1, 0, 1/2) ≡ (0, 1, 1/2)": [49, 49, 102, 102, 109, 109, 149, 149, 248, 248, 395, 395, 427, 427, 497, 497, 501, 501], "q = (0, 0, 1/2)": [50, 50, 100, 100, 101, 101, 154, 154, 248, 248, 393, 393, 432, 432, 497, 497, 501, 501], "q = (1/2, 1/2, 0)": [73, 74, 86, 91, 100, 113, 131, 181, 300, 347, 352, 360, 366, 407, 471, 479, 498, 510], "q = (1/2, 1/2, 1/2)": [93, 93, 122, 122, 149, 149, 185, 185, 285, 285, 393, 393, 401, 401, 453, 453, 487, 487]}, "dispersion_cm-1": {"(ζ, 0, 0)": {"ζ = 0": [0, 0, 0, 61, 80, 87, 92, 126, 154, 264, 345, 349, 426, 468, 489, 504, 521, 530], "ζ = 1/4*": [55, 58, 77, 86, 88, 98, 145, 188, 215, 280, 348, 348, 399, 454, 476, 501, 504, 513], "ζ = 1/2": [73, 75, 84, 91, 102, 113, 131, 181, 300, 347, 352, 362, 363, 407, 471, 479, 498, 510], "ζ = 3/4*": [55, 66, 77, 77, 92, 93, 147, 186, 216, 279, 348, 349, 398, 455, 478, 501, 504, 512], "ζ = 1": [24, 35, 40, 50, 85, 86, 88, 118, 154, 264, 346, 348, 427, 468, 491, 504, 519, 527]}, "(0, ζ, 0)": {"ζ = 0": [0, 0, 0, 61, 80, 87, 92, 126, 154, 264, 345, 349, 426, 468, 489, 504, 521, 530], "ζ = 1/4*": [8, 13, 14, 60, 82, 87, 91, 125, 154, 264, 345, 349, 426, 468, 490, 504, 520, 529], "ζ = 1/2": [16, 24, 27, 56, 84, 87, 89, 122, 154, 264, 346, 349, 426, 468, 491, 504, 520, 527], "ζ = 3/4*": [21, 32, 37, 52, 85, 87, 88, 119, 154, 264, 346, 348, 427, 468, 492, 504, 519, 527], "ζ = 1": [24, 35, 40, 50, 85, 86, 88, 118, 154, 264, 346, 348, 427, 468, 491, 504, 519, 527]}, "(0, 0, ζ)": {"ζ = 0": [0, 0, 0, 61, 80, 87, 92, 126, 154, 264, 345, 349, 426, 468, 489, 504, 521, 530], "ζ = 1/8*": [26, 26, 64, 77, 79, 91, 109, 115, 186, 256, 356, 359, 409, 468, 471, 510, 519, 520], "ζ = 1/4*": [47, 64, 72, 73, 97, 101, 127, 139, 231, 246, 369, 381, 394, 437, 478, 505, 511, 514], "ζ = 3/8*": [49, 58, 85, 94, 106, 107, 131, 162, 243, 248, 382, 393, 414, 431, 488, 499, 506, 507], "ζ = 1/2": [50, 50, 100, 100, 101, 101, 154, 154, 248, 248, 393, 393, 432, 432, 497, 497, 501, 501]}}, "density_of_states": {"bin_width_cm-1": 40, "percent_of_modes": [1, 8, 17, 11, 7, 2, 6, 2, 4, 12, 6, 7, 16, 0]}, "mean_frequency_cm-1": 274, "mean_frequency_by_element_cm-1": {"Si": 343, "Se": 138}, "debye_temperature_of_the_mean_frequency_K": 526, "widest_gap_cm-1": 0, "zero_point_energy_meV_per_atom": 51.0, "vibrational_free_energy_meV_per_atom": {"50 K": 51, "100 K": 48, "200 K": 34, "298 K": 11, "600 K": -97, "1000 K": -297}, "vibrational_entropy_J_per_K_mol_atoms": {"50 K": 2.8, "100 K": 8.3, "200 K": 18.1, "298 K": 25.9, "600 K": 41.7, "1000 K": 54.1}, "isochoric_heat_capacity_J_per_K_mol_atoms": {"50 K": 5.4, "100 K": 10.7, "200 K": 17.7, "298 K": 20.9, "600 K": 23.8, "1000 K": 24.5}, "isochoric_specific_heat_at_298_K_J_per_g_K": 0.465, "mean_on_site_force_constant_N_per_m": {"Si": 229, "Se": 130}, "rms_displacement_along_one_axis_at_298_K_Å": {"Si": 0.099, "Se": 0.115}, "rms_displacement_along_one_axis_at_0_K_Å": {"Si": 0.05, "Se": 0.046}, "rms_displacement_by_axis_at_298_K_Å": {"Si": {"a": 0.096, "b": 0.116, "c": 0.083}, "Se": {"a": 0.138, "b": 0.115, "c": 0.086}}}, "ground_state": {"method": "r²SCAN+rVV10", "program": "dft", "energy_above_hull_meV_per_atom": 53, "magnetic_order": "none"}, "notes_on_the_results": {"notes": ["The zone's boundary is listed only where a wave doubles the cell. The softest mode there has 53% of its kinetic energy on Se and 47% on Si, and moves the atoms mostly along a. Si moves furthest.", "The spectrum has no gap wider than 6 cm⁻¹.", "The displacements are rough, since they rest on long waves that slide layers, chains or molecules past one another.", "It's calculated as a metal, without LO–TO splitting, so if the real crystal has a gap, the top of each band of modes may be too low.", "The remaining notes are on the crystal's structure and ground state.", "The ground state's bands, in r²SCAN+rVV10, touch or overlap only slightly, and that functional can close a real gap."]}, "run_times": {"this_property": ["r²SCAN+rVV10 single point (6 atoms, 768 k-points): 23 s on 4 vCPUs (Intel Xeon).", "r²SCAN+rVV10 single point, 61 runs: from 9 s (6 atoms, 1,600 k-points) to 3.2 min (48 atoms, 96 k-points) on 16 vCPUs, summing to 78 min.", "phonopy, phonon spectrum and thermal properties from given force constants (6 atoms): 2 s on 4 vCPUs (AMD EPYC).", "phonopy, phonon density of states from given force constants (6 atoms): 1 s on 4 vCPUs (AMD EPYC).", "phonopy, phonon dispersion from given force constants (6 atoms): 1 s on 4 vCPUs (AMD EPYC).", "Together these used 21 vCPU-hours."]}}